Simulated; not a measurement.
{"formula": "CoO", "space_group": "R-3m", "property": "the elastic constants, and the bulk, shear and Young's moduli", "method": {"name": "small strains, starting from the crystal as relaxed in PBEsol", "program": "our DFT code", "run_in": "PBEsol", "as_run": ["Our DFT code strained the relaxed crystal, in PBEsol."], "by_quantity": ["bulk modulus: PBEsol, Hill's mean"], "in_general": "The cell is strained slightly along each independent direction, its atoms are relaxed, and the elastic constants are read from the stresses, in the ground state's own method and magnetic order. The moduli are Hill's means for a dense polycrystal at 0 K. They say how a perfect crystal gives at first, and nothing of when it yields or breaks. Our DFT code, VASP or ABINIT gives the forces and stresses, and our own scripts fit the constants to them. Outside our DFT code they also relax the atoms, and they correct VASP's stress for its cutoff.", "caveats": ["The ground state's runs didn't search the filling of the open d or f shell, so a state of lower energy, perhaps with a gap, may have been missed."]}, "notes": ["Our DFT code strained the relaxed crystal, in PBEsol."], "structure": {"cell": {"a": 2.747, "c": 8.013}, "sites": [["Co", "3a", 0, 0, 0], ["O", "3b", 0, 0, 0.5]], "relaxed_in": "PBEsol", "starting_structure": "a measured one from the Crystallography Open Database"}, "values": {"bulk_modulus_in_GPa": 219, "shear_modulus_in_GPa": 89, "Young's_modulus_in_GPa": 236}, "notes_on_the_results": {"notes": ["Elastic constants in GPa (atoms relaxed under strains of about 2%, x along a and y in the plane of a and b): C₁₁ = 294, C₁₂ = 121, C₁₃ = 200, C₃₃ = 437, C₄₄ = 109, C₁₄ = −30.3.", "A polycrystal, by Hill's mean: bulk modulus 219 GPa, shear modulus 89.5 GPa, Young's modulus 236 GPa, Poisson's ratio 0.32."]}, "run_times": {"this_calculation": ["Our DFT code, PBEsol relaxation in a fixed cell for the elastic constants, 5 runs (4 atoms, 27×27×27 k-mesh, spin-polarised, 1 step): 31 s to 1.7 min each on 16 vCPUs (Intel Xeon), summing to 6.7 min."]}}